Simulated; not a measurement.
{"formula": "Ti6Ta2Nb", "space_group": "Ibam", "property": "relaxed structure and formation energy", "method": {"name": "r²SCAN", "program": "dft", "known_error": "On alloys and other crystals with few anions or none in our tests, it missed measured formation enthalpies by 0.05 eV per atom and volumes by 1.5% on average. Its competing phases and elements may have used any of our builds. Put on one zero, their energies agreed within 0.13 meV per atom in nine of ten, but about one magnetic run in fifty ended in another state."}, "notes": ["A learned potential took the relaxation's first steps, and DFT finished it. No distortion of lower symmetry was looked for, except any that an order of spins or orbitals brings, so the crystal may be unstable against one.", "The values with spin–orbit coupling rest on a further run, with no atom moved. All the others leave it out.", "The hull is built from a list of measured and predicted phases of these elements, in the same method. Most of those were relaxed by a learned potential and then loosely by DFT, which in a few left the potential's cell as it was.", "In our tests the cohesive energies of 22 transition metals missed by 0.4 eV per atom on average, and a compound carries its elements' errors in proportion.", "The states at the Fermi level are averaged over about 0.1 eV.", "A label such as Ti1 counts that element's sites, in the structure's order.", "The formation energy is relative to ω-Ti (lower in r²SCAN than its usual form), bcc Ta and bcc Nb.", "Our list of phases has no other structure of this formula, so none was compared."], "values": {"formation_energy_eV_per_atom": 0.083, "energy_above_hull_meV_per_atom": 86, "cohesive_energy_eV_per_atom": 5.52, "band_gap_eV": 0.0, "states_at_fermi_level_per_eV_per_atom": 0.96, "unenhanced_sommerfeld_coefficient_mJ_per_K2_per_mol_of_atoms": 2.27, "density_g_per_cm3": 7.72, "volume_Å3_per_atom": 17.73, "magnetic_order": "none", "formation_energy_with_spin_orbit_eV_per_atom": 0.084, "band_gap_with_spin_orbit_eV": 0.0, "states_at_fermi_level_with_spin_orbit_per_eV_per_atom": 0.97, "dimensions_of_bonding": 3, "is_polar": false, "nearest_neighbours_Å": {"Ta–Ta": 2.74, "Ti–Ti": 2.76, "Ti–Nb": 2.8}, "neighbours": {"Ti1": "1 Nb at 2.80 Å, 5 Ti (2 at 2.80, 2 at 2.83 and 1 at 2.85 Å) and 6 Ta (2 at 2.82, 2 at 2.86 and 2 at 3.58 Å) [2 more Ti at 3.55 Å]", "Ti2": "8 Ti (6 at 2.76 to 2.97 and 2 at 3.45 to 3.55 Å), 2 Nb at 2.82 and 2.85 Å and 2 Ta at 2.96 and 3.43 Å", "Ta": "3 Ta (1 at 2.74 and 2 at 2.79 Å) and 10 Ti (6 at 2.82 to 2.96 and 4 at 3.43 to 3.58 Å)", "Nb": "10 Ti (2 at 2.80, 4 at 2.82 and 4 at 2.85 Å)"}, "lowest_mixture_of_other_formulas": [{"formula": "Ti", "share_of_atoms": 0.667}, {"formula": "Ta2Nb3", "space_group": "C2/m", "share_of_atoms": 0.185, "formation_energy_eV_per_atom": -0.005, "structure_is_by_analogy": true}, {"formula": "Ta", "space_group": "P-42_1m", "share_of_atoms": 0.148, "formation_energy_eV_per_atom": -0.01, "lies_below_the_elements_reference": true, "structure_is_from": "the Materials Project"}], "energy_above_that_mixture_meV_per_atom": 86}, "structure": {"cell": {"a": 5.084, "b": 7.426, "c": 16.909}, "sites": [["Ti", "8h", 0, 0, 0.0843], ["Ti", "16k", 0.0879, 0.3229, 0.1662], ["Ta", "8j", 0.0935, 0.6728, 0], ["Nb", "4a", 0, 0, 0.25]], "relaxed_in": "r²SCAN", "before_relaxation": {"source": "a calculated one from the Alexandria database", "space_group": "Ibam", "cell": {"a": 5.088, "b": 7.474, "c": 16.902}, "sites": [["Ti", "8h", 0, 0, 0.0839], ["Ti", "16k", 0.0845, 0.3236, 0.1664], ["Ta", "8j", 0.091, 0.672, 0], ["Nb", "4a", 0, 0, 0.25]]}}, "notes_on_the_results": {"notes": ["No lower state came from starting with parallel or opposed spins."]}, "run_times": {"relaxation_and_ground_state": ["The learned potential PET-MAD, first guess at the structure, which DFT may not use (18 atoms): 13 s on 4 vCPUs (AMD EPYC).", "r²SCAN single point, 2 runs (18 atoms): 25 s (160 k-points, light settings) and 70 s (36 k-points, spin-polarised) on 4 vCPUs (Intel Xeon).", "r²SCAN single point, 19 runs (18 atoms): from 11 s to 55 s (both of those: 160 k-points, spin-polarised, light settings) on 16 vCPUs, summing to 8.8 min.", "r²SCAN relaxation (18 atoms, 135 k-points, 8 steps): 14 s on 16 vCPUs (AMD EPYC).", "r²SCAN single point with band energies (18 atoms, 160 k-points, bands at 164 k-points): 22 s on 16 vCPUs (Intel Xeon).", "r²SCAN single point with density of states (18 atoms, 72 k-points, 576-point k-mesh for the density of states): 15 s on 16 vCPUs (Intel Xeon).", "r²SCAN+SOC single point with density of states (18 atoms, 72 k-points, 576-point k-mesh for the density of states): 2.3 min on 16 vCPUs (Intel Xeon).", "Together these used 3.3 vCPU-hours."]}}